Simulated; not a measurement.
{"formula": "LaCuGa3", "space_group": "I4mm", "property": "electric field gradients and quadrupole couplings", "method": {"name": "r²SCAN", "program": "dft", "known_error": "In our tests on 74 crystals, 83 quadrupole couplings of various elements lay typically 10% from the measured ones, and within 25% four times in five, though small ones can be far off."}, "notes": ["The gradients are for atoms at rest. Vzz is the tensor's principal value of largest size. A coupling is the size of eQVzz/h, for the isotope's tabulated quadrupole moment Q (Stone, IAEA, INDC(NDS)-0833, 2021). A site's number counts its element's sites in the structure's order."], "caution": "Some of these results are doubtful; see the notes after them.", "structure": {"cell": {"a": 4.267, "c": 10.468}, "sites": [["La", "2a", 0, 0, 0], ["Cu", "2a", 0, 0, 0.3652], ["Ga", "2a", 0, 0, 0.5965], ["Ga", "4b", 0, 0.5, 0.2494]], "relaxed_in": "r²SCAN", "starting_structure": "a measured one from the Crystallography Open Database"}, "values": {"sites": {"La": {"Vzz_1e21_V_per_m2": 5.9, "asymmetry": 0.0, "isotope": "139La", "quadrupole_coupling_size_MHz": 29.4, "highest_NQR_line_MHz": 6.3}, "Cu": {"Vzz_1e21_V_per_m2": -0.54, "asymmetry": 0.0, "Vzz_axis": "along c (towards a neighbouring Ga)", "isotope": "63Cu", "quadrupole_coupling_size_MHz": 2.85, "highest_NQR_line_MHz": 1.43}, "Ga1": {"Vzz_1e21_V_per_m2": -1.63, "asymmetry": 0.0, "isotope": "69Ga", "quadrupole_coupling_size_MHz": 6.74, "highest_NQR_line_MHz": 3.37}, "Ga2": {"Vzz_1e21_V_per_m2": 6.71, "asymmetry": 0.84, "isotope": "69Ga", "quadrupole_coupling_size_MHz": 27.7, "highest_NQR_line_MHz": 15.4}}}, "ground_state": {"method": "r²SCAN", "program": "dft", "energy_above_hull_meV_per_atom": 0, "magnetic_order": "none"}, "notes_on_the_results": {"notes": ["At Cu, a coarser mesh of k-points changes the gradient by 13%.", "By Löwdin's projections, Cu's d orbitals hold 9.67 electrons, and dxy + dx²−y² − (dxz + dyz)/2 − dz² is −0.01, with z along the axis of Vzz. These counts move charge from anions to cations, so they compare only between sites with like neighbours, and to about 0.03 electron. A positive imbalance makes Vzz more positive, but uneven p orbitals, which aren't counted, often outweigh it.", "At La, Ga1 and Ga2, a coarser mesh of k-points may change the gradient by up to a quarter, or by 0.04 × 10²¹ V/m² where it is small.", "Where the asymmetry is near 1, Vzz's sign and axis say little.", "The remaining notes are on the crystal's structure and ground state.", "Learned potentials relaxed some other structures of this formula and put them higher, and DFT didn't calculate them, so one may still be lower."]}, "run_times": {"this_property": ["r²SCAN single point with electric field gradients, 2 runs (5 atoms): 14 s (1,944 k-points) and 69 s (4,096 k-points) on 4 vCPUs.", "r²SCAN single point (5 atoms, 972 k-points): 24 s on 4 vCPUs (Intel Xeon).", "Together these used 7.1 vCPU-minutes."]}}